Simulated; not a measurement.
{"material": "perovskite CaTiO₃ with 3 Y for Ca and 3 Al for Ti in 8 formula units, with its cations in a quasi-random order, stress-free", "wanted": "its permittivity, soft modes and gap, as a capacitor's dielectric", "series": ["perovskite CaTiO₃ with 3 M for Ca and 3 Al for Ti in 8 formula units, with its cations in a quasi-random order, stress-free: M changes", "perovskite ATiO₃ with 3 Y for A and 3 Al for Ti in 8 formula units, with its cations in a quasi-random order, stress-free: A changes", "perovskite CaTiO₃ with n times 1 Y for Ca and 1 Al for Ti, with its cations in a quasi-random order, stress-free: the share changes"], "method": "Plane-wave PAW DFT in VASP 6.6.1 (a patched build, r10), at 0 K and without spin, in a neutral periodic cell, Ca₅Y₃Ti₅Al₃O₂₄. It has a cutoff of 600 eV, mostly the GW potentials, a correction for Pulay stress, and 8 k-points, moved a quarter of a step off Γ. Its cations' order is the one in that cell whose pair correlations are nearest to a random alloy's. The learned potential PET-MAD searched for distortions from 34 shaken starts, and PBEsol relaxed its lowest 3 minima and went on from the lowest. As the cell repeats, its added Y and Al atoms form endless sheets of sites under 4 Å apart. Each functional relaxed the atoms and the lattice itself, and went on downhill wherever a vibration at Γ was unstable, alone or with a strain, whose stiffness was taken from the learned potential. So only distortions with this cell's period were tried. Force constants are by central differences: along all 117 directions in PBEsol, and along the soft and polar ones (18 in r²SCAN+rVV10 and 15 in the LDA) in the others, with PBEsol's between the rest. Optical permittivities and Born charges are by perturbation theory, which VASP doesn't have for meta-GGAs. So each permittivity that is labelled r²SCAN+rVV10 has that functional's structure and forces, but PBEsol's optical part and Born charges on that structure. For fields of 1 MV/cm, the atoms are relaxed at fixed strain under the field's forces on their zero-field Born charges, with the symmetry that the field leaves. Gaps are on a finer mesh through Γ. A hybrid's is for the r²SCAN+rVV10 structure, as PBEsol's gap there plus the hybrid's change from it on a coarse mesh. The dielectric-dependent hybrid is PBE0 with its share of exact exchange set to 1 over PBEsol's mean optical permittivity there.", "definitions": "Permittivities are relative and at fixed strain, for one domain with classical ions at 0 K, and have no part from moving walls, hopping defects or carriers. a, b and c are the conventional axes of the ideal perovskite structure, as this cell deforms them. Where it shears them, values along a, b and c are along the three perpendicular directions that lie nearest to them. A mean is a third of the trace. A numerical range is for every force constant being 0.1 eV/Å² stiffer or softer, and a permittivity is given as over a value where a direction that carries a dipole is too flat to resolve. The permittivity between two fields is the change in electric displacement over the change in field, each applied to the relaxed cell. An axis's soft mode is the lowest transverse vibration that gives at least a tenth of the ions' permittivity along it, or else the one that gives most. Where several give about a tenth, a slight change in the forces can change which that is. A negative frequency is an imaginary one. A polar distortion is one that allows a polarisation which the ions on their ideal sites wouldn't, and may be only a dopant's off-centring. Shifts are from the nearest ideal sites, less the anions' mean shift. Their polarisation has no part from the electrons, and includes that of the atoms that move around a dopant or vacancy, which isn't ferroelectricity. Space groups hold within 0.012 Å, and coordinations are Hoppe's effective ones. A cell's framework is the bonds of the cations on Ti's sites, up to 1.3 times each one's mean length. The cell counts as its phase while it keeps most of the ideal framework's bonds, gains few others, and keeps roughly its shape, so it may be tilted, distorted, or rebuilt around a dopant.", "known_errors": ["Against measurements, where the first method is judged by marks that were set beforehand. In these checks alone, a cell with any polar distortion counts as having a 1/ε of 0, since none of the measured crystals is ferroelectric.", "1/ε of titanates and KTaO₃ at room temperature, in r²SCAN+rVV10, PBEsol and the LDA: 5 values are off by a mean 46%, 61% and 32%, or with signs −43%, −61% and −12% (mark 20%). That misses. Scored again afterwards, with each polar cell's own permittivity: 5 values are off by a mean 36%, 42% and 32%, or with signs −33%, −41% and −12%.", "1/ε of rutile, titanates and BaZrO₃ under 50 K, in r²SCAN+rVV10, PBEsol and the LDA: 6 values are off by a mean 32%, 49% and 31%, or with signs −27%, −49% and −2.7% (mark 20%). That misses.", "1/ε between undoped oxides or their axes, in r²SCAN+rVV10, PBEsol and the LDA: 20 changes are off by 23%, 24% and 26% of their mean size (mark 50%); the sign is right in 20, 20 and 20 of 20 (mark 80%). That passes. Scored again afterwards, with each polar cell's own permittivity: 20 changes are off by 24%, 26% and 26% of their mean size; the sign is right in 20, 19 and 20 of 20.", "1/ε with doping or alloying, in rutile, perovskites and MgO, where Al in rutile has only a sign, in r²SCAN+rVV10, PBEsol and the LDA: 7 changes are off by 132%, 122% and 136% of their mean size (mark 50%); the sign is right in 8, 5 and 7 of 10 (mark 80%). That misses. Scored again afterwards, with each polar cell's own permittivity: 7 changes are off by 62%, 72% and 63% of their mean size; the sign is right in 8, 6 and 7 of 10.", "Whether a crystal, alloy or strained film is ferroelectric when cold, in r²SCAN+rVV10, PBEsol and the LDA: it's right in 17, 15 and 17 of 19 (mark 80%). That passes.", "SrTiO₃'s permittivity between ±1 MV/cm at room temperature, from a fit that is probably extrapolated, and which of two directions in rutile a field lowers more, in r²SCAN+rVV10, PBEsol and the LDA: 1 value is off by 39%, 54% and 17%, or with signs 39%, 54% and 17% (mark 30%); the sign is right in 1, 1 and 1 of 1 (mark 100%). That misses.", "Undoped oxides' soft modes at room temperature, in r²SCAN+rVV10, PBEsol and the LDA: 11 values are off by a mean 17%, 27% and 15%, or with signs −14%, −27% and −9% (mark 15%). That misses.", "Undoped oxides' lattice constants at room temperature, in r²SCAN+rVV10, PBEsol and the LDA: 12 values are off by a mean 0.2%, 0.3% and 1.2%, or with signs −0.2%, −0.3% and −1.2% (mark 0.5%). That passes.", "Undoped oxides' optical permittivity, which for the first method is PBEsol's on its structure, in r²SCAN+rVV10, PBEsol and the LDA: 7 values are off by a mean 15%, 16% and 15%, or with signs 15%, 16% and 15% (mark 10%). That misses.", "Undoped oxides' gaps, mostly optical ones, in HSE06, the dielectric-dependent hybrid, r²SCAN+rVV10, PBEsol and the LDA: 18 values are off by a mean 8%, 6%, 29%, 42% and 40%, or with signs −2.6%, 3.0%, −29%, −42% and −40% (mark 10%); 11 changes are off by 38%, 20%, 38%, 48% and 43% of their mean size (mark 50%); the sign is right in 10, 11, 10, 9 and 10 of 11 (mark 80%). That passes.", "Undoped CaTiO₃'s permittivity in r²SCAN+rVV10 is about 290 to 590 along its axes, against a measured 170 at room temperature (quoted by Železný and others).", "A ferroelectric cell's permittivity is that of one frozen domain. So a dopant or strain that makes it more polar can lower it here, and yet raise it at room temperature, by bringing the Curie point nearer. No such permittivity has a check against measurements.", "A finer k-mesh moved a soft mode's force constant by up to 0.1 eV/Å² in rutile, anatase and SrTiO₃, which is about 3% of a permittivity of 100, and 30% of one of 1,000. Equivalent axes can differ by as much. Four cases were repeated whole on finer meshes, which moved their gaps by under 1%.", "In the first 63 repeats in Quantum ESPRESSO, with other potentials, PBEsol's 1/ε differed by a median 3%. Soft crystals differed more: KTaO₃'s permittivity was about 330 here and 2,500 there, and BaO's 109 and 75.", "A doped cell is one arrangement, and not an average over them. So the arrangement, and the cell's shape, can decide the sign of a change, and of a trend with the share.", "The learned potential slightly favours polar forms. Of the first 135 cells that were searched again from another seed, two ended lower, by 1 and 4 meV per formula unit. "], "doubts": ["Some of these results are doubtful; see the notes after them."], "static_permittivity_along_a_b_c": {"r²SCAN+rVV10": [56.2, 64.7, 38.0], "PBEsol": [61.4, 74.4, 41.3], "LDA": [47.3, 54.9, 35.0]}, "mean_static_permittivity": {"r²SCAN+rVV10": 53.0, "PBEsol": 59.0, "LDA": 45.7}, "optical_permittivity_along_a_b_c": {"PBEsol on the r²SCAN+rVV10 structure": [5.32, 5.39, 5.27], "PBEsol": [5.31, 5.37, 5.25], "LDA": [5.31, 5.38, 5.26]}, "along b (the most polarisable axis in PBEsol)": {"static_permittivity's_numerical_range": {"r²SCAN+rVV10": [62.7, 67.0], "PBEsol": [71.5, 77.5], "LDA": [53.5, 56.5]}, "permittivity_between_fields_of_±1_MV_per_cm": {"r²SCAN+rVV10": 62.5, "PBEsol": 71.1, "LDA": 53.7}, "polarisation_gained_in_each_field_uC_per_cm2": {"r²SCAN+rVV10": [4.96, 5.93], "PBEsol": [5.37, 7.04], "LDA": [4.43, 4.9]}, "energy_stored_in_each_field_J_per_cm3": {"r²SCAN+rVV10": [2.36, 2.93], "PBEsol": [2.53, 3.45], "LDA": [2.15, 2.43]}}, "soft_mode_along_a_b_c_per_cm": {"r²SCAN+rVV10": [121, 130, 143], "PBEsol": [113, 100, 136], "LDA": [125, 125, 288]}, "its_share_of_the_ions'_permittivity": {"r²SCAN+rVV10": [0.23, 0.16, 0.09], "PBEsol": [0.23, 0.11, 0.1], "LDA": [0.13, 0.07, 0.07]}, "the_cell's_lowest_and_highest_optical_vibration_per_cm": {"PBEsol": [95, 784]}, "gap_eV": {"r²SCAN+rVV10": 2.78, "PBEsol": 2.42, "LDA": 2.41, "HSE06": 3.97, "dielectric-dependent hybrid": 4.14}, "dielectric-dependent_hybrid's_share_of_exact_exchange": 0.188, "space_group": {"r²SCAN+rVV10": "P1, with a polar distortion", "PBEsol": "P1, with a polar distortion", "LDA": "P1, with a polar distortion"}, "a_b_c_A": {"r²SCAN+rVV10": [3.754, 3.766, 3.779], "PBEsol": [3.751, 3.766, 3.778], "LDA": [3.716, 3.731, 3.745]}, "angles_deg": {"r²SCAN+rVV10": [88.8, 90.0, 90.0], "PBEsol": [88.6, 90.0, 90.0], "LDA": [88.5, 90.0, 90.0]}, "volume_per_formula_unit_A3": {"r²SCAN+rVV10": 53.43, "PBEsol": 53.35, "LDA": 51.91}, "mean_polar_shift_of_Ti_along_a_b_c_A": {"r²SCAN+rVV10": [-0.003, 0.01, -0.015], "PBEsol": [-0.002, 0.01, -0.014], "LDA": [-0.003, 0.006, -0.016]}, "polarisation_of_the_ions'_shifts_by_formal_charges_uC_per_cm2": {"r²SCAN+rVV10": 3.2, "PBEsol": 3.3, "LDA": 2.9}, "mean_angle_at_the_anions_that_join_octahedra_deg": {"r²SCAN+rVV10": 153.5, "PBEsol": 152.7, "LDA": 152.4}, "what_explains_them_in_r²SCAN+rVV10": {"by_element": {"Ca": {"mean_bond_A": 2.455, "shortest_bond_A": 2.297, "coordination": 7.7, "largest_shift_A": 0.3, "mean_PBEsol_born_charge_along_a_b_c_e": [2.45, 2.5, 2.57]}, "Y": {"mean_bond_A": 2.381, "shortest_bond_A": 2.273, "coordination": 7.6, "largest_shift_A": 0.36, "mean_PBEsol_born_charge_along_a_b_c_e": [3.79, 3.93, 3.83]}, "Ti": {"mean_bond_A": 1.946, "shortest_bond_A": 1.895, "coordination": 5.9, "largest_shift_A": 0.06, "mean_PBEsol_born_charge_along_a_b_c_e": [6.31, 6.4, 5.69]}, "Al": {"mean_bond_A": 1.914, "shortest_bond_A": 1.883, "coordination": 6.0, "largest_shift_A": 0.03, "mean_PBEsol_born_charge_along_a_b_c_e": [3.25, 3.16, 3.92]}, "O": {"largest_shift_A": 0.6, "mean_PBEsol_born_charge_along_a_b_c_e": [-2.71, -2.74, -2.69]}}, "framework's_bonds": {"ideal": 48, "lost": 0, "new": 0}, "valence_edge": {"over_the_mean_potential_at_the_oxygen_cores_eV": 121.95, "elements'_shares": {"O": 0.92}}, "conduction_edge": {"over_the_mean_potential_at_the_oxygen_cores_eV": 124.72, "elements'_shares": {"Ti": 0.95}}}, "changes": {"from": "perovskite CaTiO₃, stress-free", "1000 over the mean static permittivity": {"r²SCAN+rVV10": 16.9, "PBEsol": 16.7, "LDA": 16.7, "methods_agree_on_the_sign": "yes", "note": "In PBEsol this change is only an estimate, since a direction in the cell that it's compared with is too flat to resolve. With a force constant of 0.02 eV/Å² there, 1000 over that cell's permittivity is 0.2, but it could be from 0 to 0.9."}, "the permittivity between fields of ±1 MV/cm along the most polarisable axis": {"r²SCAN+rVV10": -128.5, "PBEsol": -136.9, "LDA": -95.3, "methods_agree_on_the_sign": "yes"}, "the gap, in eV": {"r²SCAN+rVV10": -0.06, "PBEsol": -0.01, "LDA": -0.01, "HSE06": 0.0, "dielectric-dependent hybrid": 0.28, "methods_agree_on_the_sign": "no"}}, "r²SCAN+rVV10_structure": {"cell_A": [[7.509, 0.001, -0.002], [0.001, 7.533, 0.079], [-0.002, 0.079, 7.558]], "fractional_positions": {"Ca": "0.9923 0.9871 0.9673; 0.9959 0.9847 0.4847; 0.9949 0.4803 0.9664; 0.5032 0.0264 0.0037; 0.5019 0.5165 0.0184", "Y": "0.9979 0.4592 0.5007; 0.5052 0.0213 0.5408; 0.5050 0.5298 0.5318", "Ti": "0.2509 0.2487 0.2457; 0.2496 0.7533 0.2483; 0.2458 0.7535 0.7552; 0.7496 0.2478 0.2453; 0.7529 0.7506 0.2441", "Al": "0.2491 0.2512 0.7513; 0.7513 0.2504 0.7517; 0.7507 0.7524 0.7518", "O": "0.2854 0.2891 0.9980; 0.9998 0.3125 0.2302; 0.1955 0.9975 0.2081; 0.2141 0.2089 0.5009; 0.0006 0.2351 0.7804; 0.2861 0.0034 0.7851; 0.2084 0.7034 0.0021; 0.0006 0.7041 0.3162; 0.3031 0.4975 0.2996; 0.3029 0.7954 0.4989; 0.9976 0.7837 0.7191; 0.2233 0.4991 0.6973; 0.7160 0.2864 0.9981; 0.5003 0.1829 0.2806; 0.8033 0.9990 0.2135; 0.7846 0.2139 0.5012; 0.5001 0.2772 0.7039; 0.7142 0.0011 0.7814; 0.7904 0.7116 0.0000; 0.4993 0.7844 0.1987; 0.6979 0.4978 0.2959; 0.6990 0.7906 0.5018; 0.5029 0.7102 0.7796; 0.7785 0.5023 0.7023"}}, "notes_on_the_results": {"doubts": ["In r²SCAN+rVV10, PBEsol and the LDA the cell is polar, so its permittivity may be a frozen ferroelectric's, and far from that at room temperature."]}, "run_times": ["a search with the learned potential PET-MAD, 3 runs (20 to 40 atoms): 88 to 114 s each on 16 vCPUs (AMD EPYC).", "PBEsol relaxation in VASP, 4 runs (40 atoms): 173 to 306 s each on 32 vCPUs (AMD EPYC, Intel Xeon).", "PBEsol forces on displaced atoms in VASP, 13 runs (40 atoms): 913 to 1,928 s each on 32 vCPUs (AMD EPYC, Intel Xeon).", "r²SCAN+rVV10 relaxation in VASP (40 atoms): 667 s on 32 vCPUs (Intel Xeon).", "PBEsol permittivity and Born charges by perturbation theory in VASP, 2 runs (40 atoms): 1,360 to 1,687 s each on 32 vCPUs (AMD EPYC).", "r²SCAN+rVV10 forces on displaced atoms in VASP, 9 runs (40 atoms): 542 to 1,197 s each on 32 vCPUs (AMD EPYC, Intel Xeon).", "r²SCAN+rVV10 relaxation under constant forces in VASP, 2 runs (40 atoms): 901 to 962 s each on 32 vCPUs (AMD EPYC, Intel Xeon).", "r²SCAN+rVV10 levels on a fine mesh in VASP (40 atoms): 663 s on 32 vCPUs (AMD EPYC).", "PBEsol relaxation under constant forces in VASP, 2 runs (40 atoms): 402 to 442 s each on 32 vCPUs (AMD EPYC).", "PBEsol levels on a fine mesh in VASP, 2 runs (40 atoms): 371 to 611 s each on 32 vCPUs (AMD EPYC, Intel Xeon).", "LDA relaxation in VASP (40 atoms): 327 s on 32 vCPUs (AMD EPYC).", "LDA forces on displaced atoms in VASP, 4 runs (40 atoms): 227 to 1,305 s each on 32 vCPUs (AMD EPYC).", "LDA permittivity and Born charges by perturbation theory in VASP (40 atoms): 847 s on 32 vCPUs (AMD EPYC).", "LDA relaxation under constant forces in VASP, 2 runs (40 atoms): 209 to 306 s each on 32 vCPUs (AMD EPYC, Intel Xeon).", "LDA levels on a fine mesh in VASP (40 atoms): 810 s on 32 vCPUs (AMD EPYC).", "HSE06 single point in VASP, 3 runs (20 to 40 atoms): 238 to 715 s each on 32 vCPUs (AMD EPYC).", "dielectric-dependent hybrid single point in VASP (40 atoms): 831 s on 32 vCPUs (AMD EPYC).", "PBEsol relaxation in VASP, 4 runs (20 atoms): 72 to 145 s each on 16 vCPUs (AMD EPYC, Intel Xeon).", "PBEsol forces on displaced atoms in VASP, 4 runs (20 atoms): 243 to 636 s each on 16 vCPUs (AMD EPYC, Intel Xeon).", "r²SCAN+rVV10 relaxation in VASP, 2 runs (20 atoms): 420 to 630 s each on 16 vCPUs (AMD EPYC).", "PBEsol permittivity and Born charges by perturbation theory in VASP, 2 runs (20 atoms): 324 to 872 s each on 16 vCPUs (AMD EPYC).", "r²SCAN+rVV10 forces on displaced atoms in VASP, 5 runs (20 atoms): 353 to 1,066 s each on 16 vCPUs (AMD EPYC, Intel Xeon).", "LDA relaxation in VASP, 2 runs (20 atoms): 111 to 141 s each on 16 vCPUs (AMD EPYC).", "LDA forces on displaced atoms in VASP, 3 runs (20 atoms): 150 to 623 s each on 16 vCPUs (AMD EPYC, Intel Xeon).", "PBEsol levels on a fine mesh in VASP, 2 runs (20 atoms): 95 to 107 s each on 16 vCPUs (AMD EPYC, Intel Xeon)."]}